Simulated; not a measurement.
{"material": "SrSn₀.₂₅Ti₀.₇₅O₃/PbTiO₃ on PbTiO₃(001)", "family": "junctions of perovskite oxides", "design": {"substrate": "PbTiO3", "face": "001", "first": "SrSn0.25Ti0.75O3", "second": "PbTiO3"}, "junction": "SrSn₀.₂₅Ti₀.₇₅O₃/PbTiO₃ on PbTiO₃(001)", "structure": "perovskite", "substrate": "PbTiO₃", "face": "(001)", "method": {"program": "dft", "version": "0.2.0 for most permittivities and relaxations of superlattices", "settings": "PAW at 520 eV. Each layer is relaxed in r²SCAN as a strained bulk crystal. Its band edges are those of a dielectric-dependent hybrid, which is PBE0 with its share of exact exchange set once to the inverse of the layer's electronic permittivity in r²SCAN. r²SCAN adds the shifts from a finer k-mesh and from spin–orbit coupling. The potentials at the atoms of an r²SCAN superlattice line up the two layers, whose middles are held while the interfaces relax, and the barriers are the mean of its two interfaces'."}, "check_against_measurements": {"summary": "The barrier for holes was compared with five measured junctions (Schafranek et al., 2011; Treske et al., 2015; Baniecki et al., 2017; Kim et al., 2019; Hoffmann et al., 2026), which are too few for a verdict. Two of the five are photoemission values that their authors think 0.3 and 0.4 eV too small, and two more junctions were left out since laboratories disagree. Its mean error was 0.58 eV in a value, more than the measured values' mean size of 0.34 eV, and 0.43 eV in a change between two junctions, which beats predicting no change (0.73 eV) only through one of the five. Two barriers calculated as 1.1 eV were measured as 0.16 and 0.30 eV, and one calculated as −0.54 eV as 0.15 eV. HSE06, which hadn't been chosen beforehand, did better on the same five, with 0.37 eV in a value and 0.16 eV in a change. The barrier for electrons did worse than predicting no change, with a mean error of 1.2 eV on six junctions, whose values were derived from valence offsets and gaps, or from tunnelling fits that their authors call underestimates (Kim et al., 2017 and 2019; Cho et al., 2021). Alloys and the gaps are unchecked.", "properties": {"barrier for holes": {"bar": "missed, with too few cases, an error in a change of 0.43 eV, against a bar of 0.35 and 0.73 for predicting no change, and an error in a value of 0.58 eV, against a bar of 0.17", "least_change_taken_as_resolved": "0.75 eV"}}, "failed": {"barrier for electrons": "an error in a change of 0.83 eV, against a bar of 0.13 and 0.27 for predicting no change"}}, "warnings": "An alloy is one small ordered cell, the interfaces are undoped, and the atoms don't vibrate. Whether a layer could be grown, or would relax its strain, separate or take another structure, is untested. Each bulk layer keeps a centre of inversion, so a ferroelectric is calculated unpolarised. The superlattice's free planes can polarise. In five junctions with a titanate, barring their moves in the plane changed the r²SCAN line-up by up to 0.05 eV. Relaxed in the DFT code's r²SCAN, eleven alloys' lattice constants lay from 0.1% below to 0.8% above the interpolated ones, so an alloy's strains can be out by that much. Two B cations in equal amounts are in rock-salt order, whose gap may be far from a random alloy's. The layers share an AO plane at one interface and a BO₂ plane at the other, and the barriers are the mean of the two. Those planes leave no charge even where the cations' valences differ, so any electron gas is left out.", "definitions": "The barrier for electrons is the second layer's conduction edge less the first's, and that for holes is the first's valence edge less the second's. Of the four methods, the last is the result, and the only one that the check against measurements speaks of. The substrate only sets the lattice in the plane. Strain is positive under tension, against a lattice that in an alloy is interpolated linearly between calculated ones.", "barriers_from_the_first_layer_into_the_second_eV": {"r²SCAN": {"electrons": 0.015, "holes": -0.541}, "HSE06": {"electrons": 0.047, "holes": -0.869}, "dielectric-dependent hybrid": {"electrons": -0.175, "holes": -1.088}, "that hybrid with spin–orbit coupling": {"electrons": -0.213, "holes": -1.077}}, "calculated_alignment": "straddling (type I)", "layers": [{"material": "SrSn₀.₂₅Ti₀.₇₅O₃", "is_an_ordered_model_of_an_alloy": true, "strains_along_the_cell_vectors_in_the_plane_percent": [-0.16, -0.16], "principal_strains_in_the_plane_percent": [-0.16, -0.16], "strain_along_the_growth_percent": 0.56, "mean_bonds_A": {"Sn–O": 2.04, "Ti–O": 1.963}, "mean_B_O_B_angles_degrees": {"in the plane": 167.5, "across the plane": 180.0}, "electronic_permittivity_r2scan": 5.05, "share_of_exact_exchange": 0.198, "orbitals_of_the_edges_r2scan": {"valence": {"O 2p": 0.994, "Ti 3d": 0.006}, "conduction": {"Ti 3d": 1.0}}, "gap_eV": {"r²SCAN": 2.396, "HSE06": 3.503, "dielectric-dependent hybrid": 3.763, "that hybrid with spin–orbit coupling": 3.757}, "structure_before_relaxing_A": {"symbols": ["O", "O", "O", "O", "O", "O", "O", "O", "O", "O", "O", "O", "Sn", "Ti", "Ti", "Ti", "Sr", "Sr", "Sr", "Sr"], "cell": [[5.564, 0.0, 0.0], [0.0, 5.564, 0.0], [0.0, 0.0, 7.889647]], "positions": [[1.2519, 1.5301, -0.197226], [4.0339, 1.2519, 0.197226], [1.5301, 4.3121, -0.197226], [4.3121, 4.0339, 0.197226], [0.278221, 0.0, 1.972412], [2.503779, 2.782, 1.972412], [1.2519, 1.5301, 4.14205], [4.0339, 1.2519, 3.747597], [1.5301, 4.3121, 4.14205], [4.3121, 4.0339, 3.747597], [-0.278221, 0.0, 5.917235], [3.060221, 2.782, 5.917235], [0.0, 0.0, 0.0], [2.782, 2.782, 0.0], [0.0, 0.0, 3.944824], [2.782, 2.782, 3.944824], [2.782, 0.0, 1.972412], [0.0, 2.782, 1.972412], [2.782, 0.0, 5.917235], [0.0, 2.782, 5.917235]]}, "structure_after_relaxing_A": {"symbols": ["O", "O", "O", "O", "O", "O", "O", "O", "O", "O", "O", "O", "Sn", "Ti", "Ti", "Ti", "Sr", "Sr", "Sr", "Sr"], "cell": [[5.564, 0.0, 0.0], [0.0, 5.564, 0.0], [-9.6e-05, -1.8e-05, 7.926047]], "positions": [[1.194058, 1.656007, 7.926367], [3.907975, 1.194153, 0.000328], [1.655929, 4.369829, 7.925719], [4.369846, 3.907975, -0.00032], [-1e-06, -0.000495, 2.035383], [2.781997, 2.782436, 1.996006], [1.466311, 1.317412, 3.962723], [4.246532, 1.46635, 3.962713], [1.317372, 4.097632, 3.963334], [4.097593, 4.24657, 3.963323], [5.563905, 0.000477, 5.890663], [2.781907, 2.781546, 5.93004], [0.0, 0.0, 0.0], [2.782, 2.782, 0.0], [-4.8e-05, -9e-06, 3.963023], [2.781952, 2.781991, 3.963023], [2.781931, -5.4e-05, 2.038133], [-8.2e-05, 2.782042, 2.038136], [2.781973, 3.6e-05, 5.887914], [-1.4e-05, 2.781941, 5.887911]]}}, {"material": "PbTiO₃", "is_an_ordered_model_of_an_alloy": false, "strains_along_the_cell_vectors_in_the_plane_percent": [0.0, 0.0], "principal_strains_in_the_plane_percent": [-0.0, -0.0], "strain_along_the_growth_percent": -0.04, "mean_bonds_A": {"Ti–O": 1.969}, "mean_B_O_B_angles_degrees": {"in the plane": 175.1, "across the plane": 173.2}, "electronic_permittivity_r2scan": 7.59, "share_of_exact_exchange": 0.132, "orbitals_of_the_edges_r2scan": {"valence": {"O 2p": 0.735, "Pb 6s": 0.264}, "conduction": {"Ti 3d": 0.999}}, "gap_eV": {"r²SCAN": 1.869, "HSE06": 2.681, "dielectric-dependent hybrid": 2.5, "that hybrid with spin–orbit coupling": 2.467}, "structure_before_relaxing_A": {"symbols": ["O", "O", "O", "O", "O", "O", "O", "O", "O", "O", "O", "O", "Ti", "Ti", "Ti", "Ti", "Pb", "Pb", "Pb", "Pb"], "cell": [[5.564, 0.0, 0.0], [0.0, 5.564, 0.0], [0.0, 0.0, 7.869]], "positions": [[1.2519, 1.5301, -0.196717], [4.0339, 1.2519, 0.196717], [1.5301, 4.3121, -0.196717], [4.3121, 4.0339, 0.196717], [0.278211, 0.0, 1.96725], [2.503789, 2.782, 1.96725], [1.2519, 1.5301, 4.131217], [4.0339, 1.2519, 3.737783], [1.5301, 4.3121, 4.131217], [4.3121, 4.0339, 3.737783], [-0.278211, 0.0, 5.90175], [3.060211, 2.782, 5.90175], [0.0, 0.0, 0.0], [2.782, 2.782, 0.0], [0.0, 0.0, 3.9345], [2.782, 2.782, 3.9345], [2.782, 0.0, 1.96725], [0.0, 2.782, 1.96725], [2.782, 0.0, 5.90175], [0.0, 2.782, 5.90175]]}, "structure_after_relaxing_A": {"symbols": ["O", "O", "O", "O", "O", "O", "O", "O", "O", "O", "O", "O", "Ti", "Ti", "Ti", "Ti", "Pb", "Pb", "Pb", "Pb"], "cell": [[5.564, 0.0, 0.0], [0.0, 5.564, 0.0], [0.0, 0.0, 7.865504]], "positions": [[1.386644, 1.395378, 7.780727], [4.168644, 1.386622, 0.084777], [1.395356, 4.177378, 7.780727], [4.177356, 4.168622, 0.084777], [0.11745, 0.000307, 1.966376], [2.66455, 2.782307, 1.966376], [1.386644, 1.395378, 4.017528], [4.168644, 1.386622, 3.847975], [1.395356, 4.177378, 4.017528], [4.177356, 4.168622, 3.847975], [5.44655, -0.000307, 5.899128], [2.89945, 2.781693, 5.899128], [-0.0, 0.0, 0.0], [2.782, 2.782, 0.0], [-0.0, 0.0, 3.932752], [2.782, 2.782, 3.932752], [2.786169, -0.000458, 1.966376], [-0.004169, 2.781542, 1.966376], [2.777831, 0.000458, 5.899128], [0.004169, 2.782458, 5.899128]]}}], "superlattice": {"thicknesses_A": {"PbTiO₃": 21.6, "SrSn₀.₂₅Ti₀.₇₅O₃": 25.8}, "atoms_held": [1, 3, 6, 8, 11, 14, 17, 20, 23, 26, 29, 31, 34, 36, 39, 42, 45, 48, 51, 53, 56, 59, 63, 66, 70, 73, 76, 79, 82, 85, 89, 92, 95, 98, 102, 105, 108, 111, 115, 118], "structure_before_relaxing_A": {"symbols": ["O", "O", "O", "O", "O", "O", "O", "O", "O", "O", "O", "O", "O", "O", "O", "O", "O", "O", "O", "O", "O", "O", "O", "O", "O", "O", "O", "O", "O", "O", "O", "O", "O", "Ti", "Ti", "Ti", "Ti", "Ti", "Ti", "Ti", "Ti", "Ti", "Ti", "Ti", "Pb", "Pb", "Pb", "Pb", "Pb", "Pb", "Pb", "Pb", "Pb", "Pb", "Pb", "O", "O", "O", "O", "O", "O", "O", "O", "O", "O", "O", "O", "O", "O", "O", "O", "O", "O", "O", "O", "O", "O", "O", "O", "O", "O", "O", "O", "O", "O", "O", "O", "O", "O", "O", "O", "O", "O", "O", "Sn", "Sn", "Sn", "Ti", "Ti", "Ti", "Ti", "Ti", "Ti", "Ti", "Ti", "Ti", "Ti", "Sr", "Sr", "Sr", "Sr", "Sr", "Sr", "Sr", "Sr", "Sr", "Sr", "Sr", "Sr", "Sr"], "cell": [[5.564, 0.0, 0.0], [0.0, 5.564, 0.0], [-0.000312, -5.8e-05, 47.389789]], "positions": [[1.386332, 1.39532, 47.305012], [1.386644, 1.395378, 7.780727], [1.386644, 1.395378, 15.646231], [4.168644, 1.386622, 7.950281], [4.168644, 1.386622, 15.815785], [1.395044, 4.177319, 47.305012], [1.395356, 4.177378, 7.780727], [1.395356, 4.177378, 15.646231], [4.177356, 4.168622, 7.950281], [4.177356, 4.168622, 15.815785], [0.11745, 0.000307, 1.966376], [0.11745, 0.000307, 9.83188], [0.11745, 0.000307, 17.697384], [2.66455, 2.782307, 1.966376], [2.66455, 2.782307, 9.83188], [2.66455, 2.782307, 17.697384], [1.386644, 1.395378, 4.017528], [1.386644, 1.395378, 11.883032], [1.386644, 1.395378, 19.748536], [4.168644, 1.386622, 3.847975], [4.168644, 1.386622, 11.713479], [4.168644, 1.386622, 19.578983], [1.395356, 4.177378, 4.017528], [1.395356, 4.177378, 11.883032], [1.395356, 4.177378, 19.748536], [4.177356, 4.168622, 3.847975], [4.177356, 4.168622, 11.713479], [4.177356, 4.168622, 19.578983], [5.44655, 5.563693, 5.899128], [5.44655, 5.563693, 13.764632], [2.89945, 2.781693, 5.899128], [2.89945, 2.781693, 13.764632], [2.89945, 2.781693, 21.630136], [0.0, 0.0, 0.0], [0.0, 0.0, 7.865504], [0.0, 0.0, 15.731008], [2.782, 2.782, 7.865504], [2.782, 2.782, 15.731008], [0.0, 0.0, 3.932752], [0.0, 0.0, 11.798256], [0.0, 0.0, 19.66376], [2.782, 2.782, 3.932752], [2.782, 2.782, 11.798256], [2.782, 2.782, 19.66376], [2.786169, 5.563542, 1.966376], [2.786169, 5.563542, 9.83188], [2.786169, 5.563542, 17.697384], [5.559831, 2.781542, 1.966376], [5.559831, 2.781542, 9.83188], [5.559831, 2.781542, 17.697384], [2.777831, 0.000458, 5.899128], [2.777831, 0.000458, 13.764632], [0.004169, 2.782458, 5.899128], [0.004169, 2.782458, 13.764632], [0.004169, 2.782458, 21.630136], [1.19413, 1.65602, 23.611968], [1.194034, 1.656002, 31.538015], [1.193938, 1.655984, 39.464062], [3.907951, 1.194148, 23.611976], [3.907855, 1.19413, 31.538023], [3.907759, 1.194112, 39.46407], [3.907975, 1.194153, 0.000328], [1.656001, 4.369842, 23.61132], [1.655905, 4.369824, 31.537367], [1.655809, 4.369806, 39.463414], [4.369822, 3.90797, 23.611328], [4.369726, 3.907952, 31.537375], [4.36963, 3.907934, 39.463422], [4.369534, 3.907916, 47.389469], [-2.5e-05, 5.5635, 25.647031], [-0.000121, 5.563482, 33.573078], [-0.000217, 5.563464, 41.499125], [2.781973, 2.782431, 25.607654], [2.781877, 2.782413, 33.533701], [2.781781, 2.782395, 41.459748], [1.466287, 1.317407, 27.574371], [1.466191, 1.317389, 35.500418], [1.466095, 1.317371, 43.426465], [4.246508, 1.466345, 27.574361], [4.246412, 1.466327, 35.500408], [4.246316, 1.466309, 43.426455], [1.317348, 4.097627, 27.574982], [1.317252, 4.097609, 35.501029], [1.317156, 4.097591, 43.427076], [4.097569, 4.246565, 27.574971], [4.097473, 4.246547, 35.501018], [4.097377, 4.246529, 43.427065], [-2.3e-05, 0.00049, 21.576264], [-0.000119, 0.000472, 29.502311], [-0.000215, 0.000454, 37.428358], [5.563689, 0.000436, 45.354405], [2.781883, 2.781541, 29.541688], [2.781787, 2.781523, 37.467735], [2.781691, 2.781505, 45.393782], [-2.4e-05, -5e-06, 23.611648], [-0.00012, -2.3e-05, 31.537695], [-0.000216, -4.1e-05, 39.463742], [2.781976, 2.781995, 23.611648], [2.78188, 2.781977, 31.537695], [2.781784, 2.781959, 39.463742], [2.782, 2.782, 0.0], [-7.2e-05, -1.4e-05, 27.574671], [-0.000168, -3.2e-05, 35.500718], [-0.000264, -5e-05, 43.426765], [2.781928, 2.781986, 27.574671], [2.781832, 2.781968, 35.500718], [2.781736, 2.78195, 43.426765], [2.781907, 5.563941, 25.649781], [2.781811, 5.563923, 33.575828], [2.781715, 5.563905, 41.501875], [-0.000106, 2.782037, 25.649784], [-0.000202, 2.782019, 33.575831], [5.563702, 2.782001, 41.501878], [2.782045, 4.9e-05, 21.573515], [2.781949, 3.1e-05, 29.499562], [2.781853, 1.3e-05, 37.425609], [2.781757, -5e-06, 45.351656], [-3.8e-05, 2.781936, 29.499559], [-0.000134, 2.781918, 37.425606], [-0.00023, 2.7819, 45.351653]]}, "structure_after_relaxing_A": {"symbols": ["O", "O", "O", "O", "O", "O", "O", "O", "O", "O", "O", "O", "O", "O", "O", "O", "O", "O", "O", "O", "O", "O", "O", "O", "O", "O", "O", "O", "O", "O", "O", "O", "O", "Ti", "Ti", "Ti", "Ti", "Ti", "Ti", "Ti", "Ti", "Ti", "Ti", "Ti", "Pb", "Pb", "Pb", "Pb", "Pb", "Pb", "Pb", "Pb", "Pb", "Pb", "Pb", "O", "O", "O", "O", "O", "O", "O", "O", "O", "O", "O", "O", "O", "O", "O", "O", "O", "O", "O", "O", "O", "O", "O", "O", "O", "O", "O", "O", "O", "O", "O", "O", "O", "O", "O", "O", "O", "O", "O", "Sn", "Sn", "Sn", "Ti", "Ti", "Ti", "Ti", "Ti", "Ti", "Ti", "Ti", "Ti", "Ti", "Sr", "Sr", "Sr", "Sr", "Sr", "Sr", "Sr", "Sr", "Sr", "Sr", "Sr", "Sr", "Sr"], "cell": [[5.564, 0.0, 0.0], [0.0, 5.564, 0.0], [-0.000312, -5.8e-05, 47.389789]], "positions": [[1.356103, 1.360218, 47.269921], [1.386644, 1.395378, 7.780727], [1.466554, 1.328382, 15.667369], [4.168644, 1.386622, 7.950281], [4.233063, 1.383172, 15.767238], [1.40265, 4.143995, 47.267976], [1.395356, 4.177378, 7.780727], [1.421136, 4.136659, 15.655336], [4.177356, 4.168622, 7.950281], [4.223331, 4.141957, 15.791617], [0.044524, -0.099835, 1.928639], [0.11745, 0.000307, 9.83188], [0.125216, -0.048443, 17.697035], [2.715288, 2.680294, 1.931369], [2.66455, 2.782307, 9.83188], [2.817763, 2.707593, 17.692864], [1.397031, 1.311324, 3.96306], [1.386644, 1.395378, 11.883032], [1.465178, 1.326481, 19.709499], [4.138637, 1.306179, 3.858134], [4.168644, 1.386622, 11.713479], [4.207701, 1.350714, 19.669177], [1.363024, 4.092561, 3.960168], [1.395356, 4.177378, 11.883032], [1.447545, 4.157096, 19.705242], [4.189121, 4.090348, 3.860098], [4.177356, 4.168622, 11.713479], [4.227378, 4.127415, 19.624788], [5.464908, 5.491379, 5.8853], [5.44655, 5.563693, 13.764632], [2.871154, 2.706613, 5.88495], [2.89945, 2.781693, 13.764632], [2.892644, 2.792212, 21.638727], [-0.00807, 0.107751, -0.047357], [-0.0, 0.0, 7.865504], [-0.085669, 0.040788, 15.717362], [2.782, 2.782, 7.865504], [2.702977, 2.819405, 15.729448], [-0.01124, 0.11778, 3.915098], [-0.0, -0.0, 11.798256], [-0.075206, 0.053024, 19.642025], [2.782841, 2.90116, 3.904748], [2.782, 2.782, 11.798256], [2.675649, 2.823567, 19.69753], [2.771274, 5.806669, 1.92878], [2.786169, 5.563542, 9.83188], [2.608288, 5.699762, 17.693209], [5.561508, 3.019433, 1.930401], [5.559831, 2.781542, 9.83188], [5.348059, 2.911023, 17.694974], [2.774194, 0.175658, 5.891026], [2.777831, 0.000458, 13.764632], [0.000406, 2.954523, 5.891067], [0.004169, 2.782458, 13.764632], [-0.149515, 2.868153, 21.601629], [1.241142, 1.618276, 23.627422], [1.194034, 1.656002, 31.538015], [1.189567, 1.657397, 39.463412], [3.92447, 1.195456, 23.668147], [3.907855, 1.19413, 31.538023], [3.903731, 1.193865, 39.468507], [4.121683, 1.293713, -0.052826], [1.662243, 4.359729, 23.642546], [1.655905, 4.369824, 31.537367], [1.655072, 4.369337, 39.459441], [4.370362, 3.912957, 23.705153], [4.369726, 3.907952, 31.537375], [4.365044, 3.906207, 39.463766], [4.205914, 4.078507, 47.331183], [0.039972, 5.594493, 25.668142], [-0.000121, 5.563482, 33.573078], [0.009899, 5.534872, 41.507567], [2.759809, 2.78428, 25.629139], [2.781877, 2.782413, 33.533701], [2.761776, 2.768601, 41.464645], [1.486073, 1.330845, 27.608679], [1.466191, 1.317389, 35.500418], [1.44694, 1.292111, 43.454959], [4.254023, 1.494701, 27.581894], [4.246412, 1.466327, 35.500408], [4.234806, 1.429179, 43.418843], [1.314345, 4.109631, 27.598726], [1.317252, 4.097609, 35.501029], [1.317545, 4.070032, 43.457104], [4.103484, 4.270568, 27.572467], [4.097473, 4.246547, 35.501018], [4.088526, 4.209925, 43.424798], [-0.02891, -0.097285, 21.596468], [-0.006908, 0.014139, 29.508885], [-0.000215, 0.000454, 37.428358], [5.514823, -0.034829, 45.384517], [2.793513, 2.797933, 29.551966], [2.781787, 2.781523, 37.467735], [2.809798, 2.741062, 45.387748], [0.00146, -0.000976, 23.62785], [-0.00012, -2.3e-05, 31.537695], [-0.003685, 0.001725, 39.472706], [2.765326, 2.777205, 23.669097], [2.78188, 2.781977, 31.537695], [2.776412, 2.786446, 39.457636], [2.771446, 2.89097, -0.07475], [-0.001669, -0.074926, 27.583172], [-0.000168, -3.2e-05, 35.500718], [-0.007661, 0.076394, 43.456458], [2.783713, 2.707906, 27.599042], [2.781832, 2.781968, 35.500718], [2.77008, 2.857258, 43.411872], [2.78288, 5.532964, 25.664177], [2.781811, 5.563923, 33.575828], [2.774433, 5.594604, 41.511901], [-0.000412, 2.744351, 25.666911], [-0.000202, 2.782019, 33.575831], [5.557805, 2.809093, 41.511804], [2.740958, 0.035607, 21.599686], [2.783972, -0.030558, 29.510886], [2.781853, 1.3e-05, 37.425609], [2.777546, 0.061318, 45.392299], [-0.000387, 2.754899, 29.511233], [-0.000134, 2.781918, 37.425606], [-0.01442, 2.843312, 45.391608]]}}, "run_times": ["r²SCAN relaxation of a strained layer in the DFT code, 4 runs (20 atoms): 33 to 130 s each on 16 vCPUs (AMD EPYC, Intel Xeon).", "r²SCAN bands and permittivity of a strained layer in the DFT code, 2 runs (20 atoms): 102 to 431 s each on 16 vCPUs (Intel Xeon).", "r²SCAN, HSE06, dielectric-dependent hybrid and spin–orbit levels of a strained layer in the DFT code, 2 runs (20 atoms): 115 to 265 s each on 16 vCPUs (AMD EPYC, Intel Xeon).", "r²SCAN relaxation of the superlattice (120 atoms): 341 s on 16 vCPUs (Intel Xeon)."]}